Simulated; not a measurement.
{"formula": "Ag3VO4", "space_group": "C2/c", "property": "relaxed structure and ground state", "method": {"name": "AM05", "program": "VASP 6.6.1", "in_general": "The crystal is relaxed with density functional theory in VASP, a plane-wave PAW code, using AM05, a GGA functional, with spin. DFT starts from a learned potential's guess (PET-MAD or PET-OMat) where that lies near the starting structure, and from the starting structure too where the guess goes far. A few collinear magnetic orders are tried wherever a moment survives, and the relaxation keeps the starting symmetry unless such an order lowers it. All this is at 0 K, for perfectly ordered crystals, without zero-point energy, spin–orbit coupling, a Hubbard U or long-range dispersion forces. VASP gives the energies, forces and stresses, and our own optimiser moves the atoms and the cell, with the stress corrected for the finite cutoff."}, "structure": {"cell": {"a": 10.075, "b": 5.061, "c": 10.004, "beta": 115.66}, "sites": [["Ag", "4a", 0, 0, 0], ["Ag", "8f", 0.2442, 0.4552, 0.0965], ["V", "4e", 0, 0.5644, 0.25], ["O", "8f", 0.0998, 0.3613, 0.3953], ["O", "8f", 0.1167, 0.2392, 0.7023]], "relaxed_in": "AM05", "starting_structure": "a measured one from the Crystallography Open Database", "before_relaxation": {"space_group": "C2/c", "cell": {"a": 10.177, "b": 4.979, "c": 10.215, "beta": 115.69}, "sites": [["Ag", "4a", 0, 0, 0], ["Ag", "8f", 0.2398, 0.4592, 0.0977], ["V", "4e", 0, 0.5362, 0.25], ["O", "8f", 0.0936, 0.3343, 0.3973], ["O", "8f", 0.1185, 0.2639, 0.7107]]}}, "values": {"volume_Å3_per_atom": 14.37, "density_g_per_cm3": 6.33, "band_gap_eV": 0.96, "least_direct_gap_eV": 1.25, "magnetic_order": "none"}, "measured": ["Measured at 100 K: a = 10.177 Å, b = 4.979 Å, c = 10.215 Å and β = 115.69° (Cloet et al., Chemistry of Materials, 2012; COD 4001677). The relaxed volume is 1.4% smaller. In the measured cell, the relaxed fractional coordinates put every atom within 0.16 Å of its measured place."], "notes_on_the_results": {"notes": ["Relaxed Ag₃VO₄: space group C2/c, 16 atoms in the primitive cell, 14.37 Å³ per atom, 6.33 g/cm³", "Neighbours: Ag1 has 4 O (2 at 2.21 and 2 at 2.52 Å, the nearest two 180° apart) and 4 Ag (2 at 3.13 and 2 at 3.20 Å) [AgO₄ square, uneven bonds, angles 80 to 100°]. Ag2 has 4 O (2 at 2.12 to 2.13 and 2 at 2.52 to 2.57 Å, the nearest two 178° apart), 3 Ag (1 at 2.87, 1 at 3.13 and 1 at 3.20 Å) and 1 V at 3.08 Å. V has 4 O (2 at 1.71 and 2 at 1.76 Å) [VO₄ tetrahedron]. O1 has 1 V at 1.71 Å and 3 Ag (1 at 2.12, 1 at 2.52 and 1 at 2.57 Å). O2 has 1 V at 1.76 Å and 3 Ag (1 at 2.13, 1 at 2.21 and 1 at 2.52 Å).", "Elemental O couldn't be calculated in AM05, so there is no formation energy.", "Magnetism: no moments. No lower state came from starting with parallel or opposed spins.", "Band gap (AM05): 0.96 eV, indirect, from a point near k = (0, 0.56, 0) to a point near k = (0, 0.15, 0). The least direct gap is 1.25 eV, at a point near k = (0, 0.37, 0). Here k is in the reciprocal axes of the conventional cell."]}, "run_times": {"this_calculation": ["VASP, AM05 single point, 4 runs (16 atoms): from 44 s (24 k-points, light settings) to 2.4 min (24 k-points, spin-polarised, light settings) on 32 vCPUs (AMD EPYC), summing to 5.8 min.", "The learned potential PET-OMat, finite-difference Hessian to precondition DFT's relaxation (16 atoms): 11 s on 4 vCPUs (Intel Xeon).", "VASP, AM05 relaxation (16 atoms, 24 k-points, 7 steps): 4.6 min on 32 vCPUs (Intel Xeon).", "VASP, AM05 single point with band energies (16 atoms, 98 k-points, bands at 200 k-points): 8.2 min on 32 vCPUs (AMD EPYC).", "Together these used 10 vCPU-hours."]}}